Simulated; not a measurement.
{"formula": "TlSnPS4", "space_group": "Pna2_1", "property": "surface energy and band edges", "of": {"face": "(0 1 0)", "termination": "S, with Sn at 1.68 Å beneath it as cut"}, "method": {"name": "r²SCAN+rVV10 on a slab", "program": "dft"}, "notes": ["The cut isn't flat, but goes round some atoms.", "The cut breaks 10.2 Tl–S (3.24 to 3.44 Å) and 2.6 Sn–S (2.85 Å) bonds per nm², besides 2.6 Sn–S (3.11 Å) contacts, for the two new faces together.", "The slab is bare and stoichiometric. A learned potential (PET-OMat) chose its cut and starting positions, from which r²SCAN+rVV10 relaxed it, with its middle held.", "The values leave out spin–orbit coupling.", "The remaining notes are on the crystal's structure and ground state.", "The gap in r²SCAN+rVV10 is typically 20 to 30% too narrow, by our tests.", "With spin–orbit coupling a gap in r²SCAN+rVV10 is usually too narrow, so it needn't be nearer the real one than the gap without."], "caution": "Some of these results are doubtful; see the notes after them.", "values": {"surface_energy_J_per_m2": null, "ionisation_energy_eV": null, "electron_affinity_eV": null}, "structure": {"cell": {"a": 11.819, "b": 8.809, "c": 6.629}, "sites": [["Tl", "4a", 0.1038, 0.1349, 0], ["Sn", "4a", 0.1312, 0.6176, 0.0454], ["P", "4a", 0.1588, 0.3729, 0.4798], ["S", "4a", 0.0463, 0.1947, 0.4943], ["S", "4a", 0.07, 0.5736, 0.4576], ["S", "4a", 0.2374, 0.849, 0.7389], ["S", "4a", 0.2426, 0.8706, 0.2331]], "relaxed_in": "r²SCAN+rVV10", "starting_structure": "a calculated one from the Materials Project", "slab": {"atoms": 84, "thickness_A": 26.4, "surface_cell": {"a": 6.63, "b": 11.82, "gamma": 90.0}}}, "ground_state": {"method": "r²SCAN+rVV10", "program": "dft", "energy_above_hull_meV_per_atom": 2, "magnetic_order": "none"}, "notes_on_the_results": {"notes": ["More than 3.5 Å below the face, neighbouring atoms move 0.5 Å against each other as the slab relaxes, so it may no longer be a piece of this crystal. So its figures are unreliable, and none is given as a value."], "on_the_method": {"known_error": "None applies, since it gives no value."}}, "run_times": {"this_property": ["The learned potential PET-OMat, first guess at the structure, which DFT may not use (28 atoms): 8 s on 4 vCPUs (Intel Xeon).", "The learned potential PET-OMat, screening and relaxations of candidate slabs, 3 runs (at most 128 atoms): from 73 s (1 face) to 10 min (14 faces) on 16 vCPUs (AMD EPYC), summing to 14 min.", "r²SCAN+rVV10 relaxation in a fixed cell, 10 runs (6 k-points, cell with vacuum): from 23 s (28 atoms, 7 steps) to 90 s (84 atoms, 8 steps) on 16 vCPUs (AMD EPYC), summing to 9.5 min.", "r²SCAN+rVV10 single point, 14 runs: from 13 s (56 atoms, 2 k-points, cell with vacuum) to 1.7 min (84 atoms, 8 k-points, cell with vacuum) on 16 vCPUs (AMD EPYC), summing to 7.8 min.", "r²SCAN+rVV10 single point, 3 runs (28 atoms): from 19 s to 25 s (both of those: 4 k-points, cell with vacuum) on 4 vCPUs (AMD EPYC), summing to 69 s.", "r²SCAN+rVV10 single point with band energies, 5 runs (cell with vacuum): from 67 s (56 atoms, 12 k-points, bands at 20 k-points) to 2.3 min (84 atoms, 8 k-points, bands at 17 k-points) on 16 vCPUs (AMD EPYC), summing to 8.7 min.", "r²SCAN+rVV10 single point with band energies (28 atoms, 18 k-points, bands at 1 k-point): 22 s on 4 vCPUs (AMD EPYC).", "HSE06 single point with band energies (28 atoms, 18 k-points, bands at 1 k-point): 31 s on 32 vCPUs (AMD EPYC).", "HSE06 single point, 4 runs (cell with vacuum): from 37 s (28 atoms, 4 k-points) to 88 s (56 atoms, 4 k-points) on 16 vCPUs (AMD EPYC), summing to 3.7 min.", "Together these used 12 vCPU-hours.", "These runs were for 5 cuts of its faces together."]}}